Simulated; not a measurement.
{"formula": "Li2LaNpTe4", "space_group": "P2/m", "property": "effective masses", "method": {"name": "r²SCAN+rVV10 without spin–orbit coupling or phonons, as the bare bands' conductivity masses, averaged over each edge's carriers at 300 K", "program": "The DFT code and BoltzTraP2 26.3.1", "known_error": "We have no test on magnets or on f bands, whose masses depend strongly on the functional."}, "notes": ["A carrier's mass is the harmonic mean over directions.", "The distance to the next band is the least at one k-point, among the states within 0.1 eV of the edge.", "The moments are held in their order, which a real crystal may have lost at 300 K. Another order, even of nearly the same energy, can halve or double a heavy mass.", "In reality an actinide's 5f bands are much changed by spin–orbit coupling and by correlation, which are left out, so the figures for any edge that is made of them are only a rough guide.", "The remaining notes are on the crystal's structure and ground state.", "A partly filled 5f shell has several states in r²SCAN, and a calculation can end in one that is up to 0.1 eV per atom above the lowest, with another gap and another ranking of the magnetic orders.", "The ground state's moments on neptunium are the spins alone, without the orbital moments that spin–orbit coupling brings. The real moments on neptunium, and their order, may be quite different, or they may vanish.", "With moments on an open 5f shell, the gap in r²SCAN+rVV10 was typically one to two thirds of HSE06's in our tests, both without spin–orbit coupling, which may narrow them.", "With spin–orbit coupling a gap in r²SCAN+rVV10 is usually too narrow, so it needn't be nearer the real one than the gap without.", "r²SCAN+rVV10 can choose the wrong magnetic order, or give one to a crystal that really has none."], "structure": {"cell": {"a": 7.496, "b": 4.485, "c": 7.782, "beta": 110.1}, "sites": [["Li", "1a", 0, 0, 0], ["Li", "1f", 0, 0.5, 0.5], ["La", "1e", 0.5, 0.5, 0], ["Np", "1g", 0.5, 0, 0.5], ["Te", "2m", 0.2365, 0, 0.741], ["Te", "2n", 0.2386, 0.5, 0.2506]], "relaxed_in": "r²SCAN+rVV10", "starting_structure": "a calculated one from the Alexandria database"}, "values": {"electron_mass_mₑ": 0.46, "electron_masses_by_direction_mₑ": {"at 8° from c": 0.4, "along b": 0.49, "at 8° from the normal to the bc plane": 0.5}, "electron_density_of_states_mass_mₑ": 0.89, "effective_density_of_conduction_states_at_300_K_per_cm3": 2.1e+19, "distance_to_the_next_conduction_band_of_its_spin_eV": 0.01, "hole_mass_mₑ": 1.3, "hole_masses_by_direction_mₑ": {"at 6° from [101]": 0.61, "at 8° from [10−1]": 2.9, "along b": 3.3}, "hole_density_of_states_mass_mₑ": 1.6, "effective_density_of_valence_states_at_300_K_per_cm3": 5.1e+19, "distance_to_the_next_valence_band_of_its_spin_eV": 0.13}, "ground_state": {"method": "r²SCAN+rVV10", "program": "dft", "energy_above_hull_meV_per_atom": 16, "magnetic_order": "antiferromagnetic"}, "notes_on_the_results": {"notes": ["The magnetic cell is twice as large as the crystal's primitive cell. That folds the bands, so the next band can be the same one, brought from another wavevector."]}, "run_times": {"this_property": ["r²SCAN+rVV10 single point with band energies, 6 runs (16 atoms, 90 k-points, spin-polarised): from 2.0 min (bands at 215 k-points) to 5.7 min (bands at 320 k-points) on 16 vCPUs, summing to 23 min.", "BoltzTraP2, band interpolation and Boltzmann transport (16 atoms, 14 bands, 751 irreducible k-points): 24 s on 4 vCPUs (AMD EPYC).", "Together these used 6.2 vCPU-hours."]}}